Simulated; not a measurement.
{"guest": "P", "face": "Mo₃Si(110)", "about": "P in place of Si, from the face inwards. That bears on whether it gathers at the face of a growing film of Mo3Si, or is buried in it. The face was cut from the crystal with a = 4.89 Å, with Si outermost.", "method": "Plane-wave PAW DFT in VASP 6.6.1, with its usual datasets at 450 eV. rev-vdW-DF2 made the structures, from the proposals of the learned potential PET-MAD. RPBE, BEEF-vdW and r²SCAN+rVV10 are single points on those, with all lengths scaled to each one's own lattice. The face is an ideal one, in a small cell with no other defect, and energies are electronic unless they say otherwise. The slab is Mo36Si16, 10.1 Å thick with its lowest 16 atoms held, in a cell of 0.68 nm² by 23.9 Å. Its k-mesh is 3×3 for structures and 4×4 shifted for energies, which are extrapolated from a Gaussian smearing of 0.2 eV, and have a dipole correction. The slab's runs have no spin, and each state was tested for a magnet from one start in rev-vdW-DF2. Against rev-vdW-DF2's, lengths are +0.8% in RPBE, +0.4% in BEEF-vdW, -0.2% in r²SCAN+rVV10. The guest is counted from PH3 less 3/2 H2, in the gas, and the atom that it replaces from solid Si, which needn't be in equilibrium with this compound.", "search": "One Si atom was replaced in each of 2 of its planes. At each site, PET-MAD relaxed 32 starts up to 1.5 Å off the site, and DFT the lowest one or two that stayed within 2.4 Å of it and left the other atoms on theirs. Any structure in which whole planes of the film had slid was set aside, even if lower, since these values are for the unfaulted film. The guest may be lower between the atoms, on top of the face, or where a neighbour has filled the site, none of which is sought here, and nor is any barrier.", "known_errors": ["Our check against measurements, mostly quoted ones, had only lone atoms in pure metals, with no halogen and only two on a lattice site. It added the interstitials' zero-point energies. For the deepest H's energy against the enthalpy of solution in the bulk, in 14 cases (H), rev-vdW-DF2 was off by a mean 0.11 eV (24% of their mean size), and by 21% in the changes between them, which met our mark. The first figure is 42% in RPBE, 52% in BEEF-vdW and 23% in r²SCAN+rVV10. For the face's state against the deepest, beside the enthalpy of segregation, in 15 cases (C, S, Si and H), rev-vdW-DF2 was off by a mean 0.29 eV (23% of their mean size), and by 56% in the changes between them, which missed our mark. The first figure is 25% in RPBE, 25% in BEEF-vdW and 30% in r²SCAN+rVV10. Those on a lattice site were off by 0.70 eV (50%) and 0.75 eV (79%), against measurements that we had marked beforehand as weak.", "In random samples, the differences between a case's states and tops moved by a mean 0.01 eV (1% of their mean size) and at most 0.10 eV, in 174 cases, with two more k-points each way in rev-vdW-DF2. Lone atoms' formation energies then moved by a mean 0.01 eV (1% of their mean size) and at most 0.14 eV, in 171 cases. The Bader charges' grid wasn't tested.", "Our DFT code, a second code with its own datasets, differed on the energies between states and tops by a mean 0.02 eV (1% of their mean size) and at most 0.14 eV, in 122 cases, and in r²SCAN+rVV10 by a mean 0.02 eV (1% of their mean size) and at most 0.15 eV, in 122 cases. It didn't repeat the formation energies.", "On lattice sites, a larger slab moved those differences in rev-vdW-DF2 by a mean 0.11 eV (13% of their mean size) and at most 0.53 eV, in 18 cases, and the formation energies by a mean 0.09 eV (5% of their mean size) and at most 0.59 eV, in 20 cases.", "Between the atoms, a larger slab moved those differences in rev-vdW-DF2 by a mean 0.08 eV (4% of their mean size) and at most 0.37 eV, in 9 cases, and the formation energies by a mean 0.05 eV (4% of their mean size) and at most 0.20 eV, in 9 cases.", "With three times the starts, on the same potential, 1 of 119 states and 1 of 15 tops were new or over 0.05 eV lower."], "sites": [{"site_under_the_outermost_atoms_Å": 0.0, "the_guest_lies": "in the site", "formation_energy_eV": {"rev-vdW-DF2": -1.14, "RPBE": -0.7, "BEEF-vdW": -1.02, "r²SCAN+rVV10": -1.05, "range": "0.44 eV, 45% of their mean size", "signs": "agree"}, "energy_over_that_at_3.2_Å_eV": {"rev-vdW-DF2": -1.33, "RPBE": -1.44, "BEEF-vdW": -1.43, "r²SCAN+rVV10": -1.48, "range": "0.15 eV, 11% of their mean size", "signs": "agree"}, "in_rev-vdW-DF2": {"move_off_the_site_Å": 0.07, "height_over_the_clean_face's_outermost_atoms_Å": -0.07, "nearest_neighbours_Å": {"Mo": [2.45, 2.57, 2.57, 2.64, 2.64, 2.7]}, "bader_charge_e": -0.87, "largest_move_of_a_film_atom_Å": 0.06, "it_and_its_neighbours_Å": "P 0.00 0.00 -0.07; Mo 0.72 -0.51 -2.36; Mo 1.97 1.57 -0.57; Mo -0.83 -2.38 -0.57; Mo -0.77 2.05 -1.54; Mo -2.19 0.04 -1.54; Mo 2.16 -1.53 -0.59"}}, {"site_under_the_outermost_atoms_Å": 3.2, "the_guest_lies": "in the site", "formation_energy_eV": {"rev-vdW-DF2": 0.19, "RPBE": 0.74, "BEEF-vdW": 0.4, "r²SCAN+rVV10": 0.43, "range": "0.55 eV, 125% of their mean size", "signs": "agree"}, "in_rev-vdW-DF2": {"move_off_the_site_Å": 0.01, "height_over_the_clean_face's_outermost_atoms_Å": -3.24, "nearest_neighbours_Å": {"Mo": [2.61, 2.71, 2.71, 2.72, 2.72, 2.72, 2.74, 2.74, 2.75, 2.76, 2.76, 2.78]}, "bader_charge_e": -0.95, "largest_move_of_a_film_atom_Å": 0.03, "it_and_its_neighbours_Å": "P 0.00 0.00 -3.24; Mo -2.01 1.42 -2.39; Mo 0.70 -1.99 -1.55; Mo 2.11 0.00 -1.55; Mo 0.72 -0.51 -5.81; Mo -0.70 -2.48 -4.10; Mo 2.11 1.49 -4.10; Mo -2.11 0.00 -4.98; Mo -0.70 2.00 -4.98; Mo 2.13 -1.51 -4.10; Mo -2.20 -1.44 -2.38; Mo 0.62 2.55 -2.38; Mo -0.63 0.45 -0.57"}}], "run_times": ["rev-vdW-DF2 single points on a crystal at several volumes in VASP, 2 runs (2 to 8 atoms): 395 to 710 s each on 16 vCPUs (AMD EPYC).", "RPBE single points on a crystal at several volumes in VASP, 2 runs (2 to 8 atoms): 23 to 120 s each on 16 vCPUs (AMD EPYC).", "BEEF-vdW single points on a crystal at several volumes in VASP, 2 runs (2 to 8 atoms): 395 to 517 s each on 16 vCPUs (AMD EPYC, Intel Xeon).", "r²SCAN+rVV10 single points on a crystal at several volumes in VASP, 2 runs (2 to 8 atoms): 367 to 455 s each on 16 vCPUs (AMD EPYC).", "a search with the learned potential PET-MAD, 3 runs (52 atoms): 35 to 41 s each on 16 vCPUs (AMD EPYC, Intel Xeon).", "rev-vdW-DF2 relaxation of a slab in VASP, with the learned potential PET-MAD choosing the steps, 4 runs (52 atoms): 652 to 1,158 s each on 16 vCPUs (AMD EPYC, Intel Xeon).", "rev-vdW-DF2 single point on a slab in VASP, with Bader's charges by critic2, 3 runs (52 atoms): 556 to 862 s each on 16 vCPUs (AMD EPYC).", "RPBE, BEEF-vdW and r²SCAN+rVV10 single points on a slab in VASP, 3 runs (52 atoms): 2,596 to 3,197 s each on 16 vCPUs (AMD EPYC, Intel Xeon).", "rev-vdW-DF2 test for spin in VASP, 3 runs (52 atoms): 1,097 to 1,577 s each on 16 vCPUs (AMD EPYC, Intel Xeon).", "rev-vdW-DF2 relaxation of a molecule, and its single points in four functionals, in VASP, 2 runs (2 to 4 atoms): 132 to 197 s each on 16 vCPUs (AMD EPYC)."]}